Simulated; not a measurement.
{"formula": "RbVO3", "space_group": "Pbcm", "property": "lattice thermal conductivity", "of": {"temperature_K": 300}, "method": {"name": "the phonons' Boltzmann equation with three-phonon, four-phonon and isotope scattering, and wave-like tunnelling between branches, on forces from r²SCAN", "program": "The DFT code, and phono3py 4.13, with our own scripts for the force constants, the four-phonon rates and the isotopes' scattering", "known_error": "In our test of r²SCAN near 300 K on 7 crystals with such strongly damped phonons, it was typically a factor of 1.4 from the measured value, and mostly too low. Our first tests had four-phonon rates from the quartic constants alone. With this record's method, on r²SCAN's or r²SCAN+rVV10's forces from the DFT code, 68 crystals' conductivities near 300 K lay a median of 12% above their measured values, and missed them by a factor of 1.3 on average. Most of those have no molecular ion."}, "notes": ["The conductivity is a mean over directions, for the perfect lattice as it is at 0 K, whether or not that survives to this temperature.", "The force constants were fitted to the forces in 70 randomly displaced supercells, with Born charges found by perturbation theory with r²SCAN.", "The strongest bonds set the cubic forces' share, which says little of a loosely held atom.", "The carriers' medians are weighted by the heat that each mode carries, and that of the free path needn't be the product of the other two. These medians follow whichever modes still carry the heat, so more scattering can raise them.", "The carriers' speed along a direction is only its part that way, and the figures that name no direction are of the mean.", "Branches are counted from the lowest at each wavevector.", "The phonons' mesh has 405 wavevectors, and a listed mode's share of the heat is that of all its equivalent wavevectors together. The modes nearest Γ also stand for the longer waves that the mesh misses, so their shares, and those of the lowest frequencies, depend on the mesh.", "Tunnelling between branches is in the conductivity, and is left out of the shares of the heat and of the medians.", "An element's sites are numbered in the order in which the structure lists them.", "Wavevectors q are in the reciprocal axes of the conventional cell.", "The remaining notes are on the crystal's structure and ground state.", "In a chromate or an alkali metal's vanadate, the gap in r²SCAN can be too wide, as four were by 15 to 23% in our tests."], "caution": "Some of these results are doubtful; see the notes after them.", "structure": {"cell": {"a": 5.303, "b": 11.381, "c": 5.702}, "sites": [["Rb", "4d", 0.068, 0.1009, 0.25], ["V", "4d", 0.4666, 0.8346, 0.25], ["O", "4c", 0.4318, 0.25, 0], ["O", "4d", 0.1579, 0.8497, 0.25], ["O", "4d", 0.3975, 0.4633, 0.25]], "relaxed_in": "r²SCAN", "starting_structure": "a measured one from the Crystallography Open Database"}, "values": {"conductivity_W_per_m_K": 1.5, "conductivity_by_axis_W_per_m_K": {"a": 0.75, "b": 1.2, "c": 2.5}, "isotopically_pure_conductivity_W_per_m_K": 1.5, "conductivity_in_100_nm_grains_W_per_m_K": 1.4, "conductivity_by_axis_within_one_100_nm_grain_W_per_m_K": {"a": 0.7, "b": 1.1, "c": 2.4}, "frequency_below_which_heat_is_carried_in_100_nm_grains_cm-1": {"50%": 211, "90%": 813}, "percent_of_heat_by_the_lowest_three_branches_in_100_nm_grains": 23, "lattice_thermal_diffusivity_mm2_per_s": 0.8, "isochoric_heat_capacity_MJ_per_m3_K": 1.85, "heat_carriers": {"median_free_path_nm": 2.8, "median_speed_km_per_s": 2.4, "median_lifetime_ps": 1.2, "percent_of_heat_capacity_that_carries_half_the_heat": 4.6}, "heat_carriers_along_the_best_direction": {"median_speed_km_per_s": 3.2, "median_lifetime_ps": 0.87, "percent_of_heat_capacity_that_carries_half_the_heat": 3.0}, "heat_carriers_along_the_worst_direction": {"median_speed_km_per_s": 1.4, "median_lifetime_ps": 1.7, "percent_of_heat_capacity_that_carries_half_the_heat": 1.0}, "frequency_below_which_heat_is_carried_cm-1": {"50%": 199, "90%": 812}, "percent_of_heat_by_frequency_cm-1": {"0 to 100": 39, "100 to 200": 11, "200 to 300": 13, "300 to 400": 8, "400 to 500": 0, "500 to 600": 1, "600 to 700": 0, "700 to 800": 16, "800 to 900": 8, "over 900": 3}, "percent_of_heat_by_branch": {"1": 9, "2": 9, "3": 9, "4": 2, "5": 1, "6": 1, "7 to 60": 69}, "modes_that_carry_the_most_heat": [{"branch": 2, "at": "q = (0, 0, 1/9)", "equivalent_wavevectors": 2, "frequency_cm-1": 15, "speed_km_per_s": 2.3, "lifetime_ps": 40, "percent_of_heat": 1.9}, {"branch": 1, "at": "q = (0, 1/5, 0)", "equivalent_wavevectors": 2, "frequency_cm-1": 13, "speed_km_per_s": 2.1, "lifetime_ps": 42, "percent_of_heat": 1.5}, {"branch": 3, "at": "q = (0, 1/5, 1/9)", "equivalent_wavevectors": 4, "frequency_cm-1": 35, "speed_km_per_s": 3.7, "lifetime_ps": 6.5, "percent_of_heat": 1.4}, {"branch": 3, "at": "q = (0, 0, 1/9)", "equivalent_wavevectors": 2, "frequency_cm-1": 28, "speed_km_per_s": 3.8, "lifetime_ps": 8.6, "percent_of_heat": 1.1}, {"branch": 3, "at": "q = (1/9, 0, 0)", "equivalent_wavevectors": 2, "frequency_cm-1": 22, "speed_km_per_s": 3.2, "lifetime_ps": 11, "percent_of_heat": 1.1}, {"branch": 50, "at": "q = (1/9, 1/5, 2/9)", "equivalent_wavevectors": 8, "frequency_cm-1": 800, "speed_km_per_s": 9.6, "lifetime_ps": 1.4, "percent_of_heat": 0.9}, {"branch": 3, "at": "q = (1/9, 1/5, 1/9)", "equivalent_wavevectors": 8, "frequency_cm-1": 40, "speed_km_per_s": 3.2, "lifetime_ps": 3.1, "percent_of_heat": 0.9}, {"branch": 3, "at": "q = (0, 1/5, 0)", "equivalent_wavevectors": 2, "frequency_cm-1": 19, "speed_km_per_s": 3.2, "lifetime_ps": 11, "percent_of_heat": 0.9}], "heat_capacity_weighted_anharmonic_linewidth_percent_of_frequency": 5.0, "cubic_forces_at_classical_thermal_displacements_percent_of_harmonic": 16, "four_phonon_percent_of_heat_carrying_phonons_scattering": 15, "tunnelling_percent_of_conductivity": 16}, "ground_state": {"method": "r²SCAN", "program": "dft", "energy_above_hull_meV_per_atom": 0, "magnetic_order": "none"}, "notes_on_the_results": {"notes": ["The isotopes' scattering is by Tamura's formula, with each atom's density of modes from our own sum over 16,666 wavevectors, in place of phono3py's widths.", "The four-phonon rates are our own sum of the golden rule. Beside the quartic constants, their amplitude has the cubic ones in second order, which cancel much of the quartic term where stiff bonds swing.", "Resonances, which the three-phonon rates already count, are subtracted from the four-phonon ones, and a rate that then falls below zero is set to zero.", "The conductivity would be 16% higher without four-phonon scattering, and 1% lower in the relaxation-time approximation.", "Our own correction for the longest sound waves, which phono3py's mesh samples poorly, gives 5% of the conductivity.", "The grains' walls are taken to scatter every phonon. The conductivity in grains includes 0.24 W/(m K) of tunnelling, which was calculated again with the walls' scattering added to the modes' widths. The values by axis within one grain include tunnelling.", "Tunnelling isn't calculated again for the mean values without four-phonon scattering and with one isotope of each element, but is held at 0.24 W/(m K).", "By the fitted force constants, the lowest optical mode at Γ is 47 cm⁻¹, moving the atoms mostly along c, with 50% of its kinetic energy on Rb, 26% on V and 23% on O (17% on O1); and the lowest mode of the waves that double the cell, at q = (0, 1/2, 0), is 29 cm⁻¹, moving the atoms mostly along c, with 63% of its kinetic energy on Rb, 20% on V and 17% on O (10% on O1). Under 40 cm⁻¹ the fit can be off by tens of cm⁻¹, and can hide a weak instability. A mode can be low because its atoms are heavy, so these shares needn't show which atom is held most loosely.", "At 300 K its phonons are strongly damped. Heat then also shifts their frequencies, which is left out, and can change the value by a third or more.", "A separate calculation of its harmonic spectrum, by frozen waves, found no imaginary mode at its own wavevectors.", "The remaining notes are on the crystal's structure and ground state.", "Learned potentials relaxed some other structures of this formula and put them higher, and DFT didn't calculate them, so one may still be lower."]}, "run_times": {"this_property": ["Drawing of randomly displaced supercells: 2 s on 4 vCPUs (AMD EPYC).", "r²SCAN single point, 28 runs: from 13 s (60 atoms, 2 k-points) to 24 s (60 atoms, 4 k-points) on 4 vCPUs (AMD EPYC), summing to 8.8 min.", "r²SCAN single point, 46 runs: from 9 s (60 atoms, 6 k-points) to 23 s (100 atoms, 6 k-points) on 16 vCPUs (AMD EPYC), summing to 11 min.", "r²SCAN DFPT permittivity and Born charges with their ground state (20 atoms, 24 k-points, further k-points of its own for the field's response): 14 s on 16 vCPUs (AMD EPYC).", "phono3py and our own script, phonon Boltzmann transport with three-phonon scattering and randomly sampled four-phonon processes, after a fit of force constants to given forces (20 atoms, 405 three-phonon q-points): 12 min on 16 vCPUs (AMD EPYC).", "Together these used 6.7 vCPU-hours."]}}